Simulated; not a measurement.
{"formula": "LaZn3As3", "space_group": "Ama2", "property": "spin–orbit splittings at the band edges", "method": {"name": "r²SCAN with spin–orbit coupling", "program": "dft", "known_error": "In our tests on 11 semiconductors with no atom heavier than tellurium, r²SCAN's split-off energies were typically 5% under the measured ones (in Carrier and Wei, arXiv:cond-mat/0403409), while its gaps are usually too narrow, and its spin splittings have had only one test against measurement (Sakano et al., arXiv:1205.3005)."}, "notes": ["The bands, and so the gap, were made self-consistent with spin–orbit coupling, with no atom moved.", "Coordinates of k are in the reciprocal axes of the conventional cell."], "caution": "The crystal's structure or ground state is in some doubt; see the notes after the results.", "structure": {"cell": {"a": 20.613, "b": 7.264, "c": 4.179}, "sites": [["La", "4a", 0, 0, 0], ["Zn", "4b", 0.25, 0.1959, 0.4118], ["Zn", "8c", 0.1315, 0.3316, 0.0067], ["As", "4b", 0.25, 0.365, 0.9059], ["As", "8c", 0.0897, 0.1659, 0.5033]], "relaxed_in": "r²SCAN", "starting_structure": "a guess, made by putting other elements into another crystal's structure, and relaxing or resizing it with learned potentials"}, "values": {"r²SCAN_gap_without_the_coupling_eV": 0.49, "r²SCAN_gap_with_the_coupling_eV": 0.45, "valence_top_at": "near k = (0.06, 0, 0)", "conduction_bottom_at": "zone-boundary point k = (0, 0.5, 0.5)", "valence_spin_splitting_meV": 3, "valence_spin_splitting_coefficient_α_eV_Å": 0.13, "conduction_spin_splitting_meV": 0, "conduction_spin_splitting_coefficient_α_eV_Å": "under 0.05"}, "ground_state": {"method": "r²SCAN", "program": "dft", "energy_above_hull_meV_per_atom": 9, "magnetic_order": "none"}, "notes_on_the_results": {"notes": ["Without the coupling, neither edge is a threefold level that lies clear of the other bands, so no split-off energy is given.", "Spins at the valence edge: the band's two branches lie 3.5 meV apart. The edge lies 0.017 Å⁻¹ from Γ, where time reversal makes them meet, and under 1 meV higher than the band there. Near Γ they part by 2αk, with a linear coefficient α of 0.13 eV Å along [0 1 0], 0.11 along [1 0 0], and next to nothing at right angles to both. The spins turn the opposite way to k as k goes round the point, in Dresselhaus's pattern. Their component along any one axis makes up at most 79% of their squared length, with each direction of k weighted by its splitting squared. But the spin–orbit field that splits the branches keeps less to one axis than the spins do, since they follow it more fully along some axes than along others. The field's share, which is the largest α² over the sum of α² along α's three principal axes, is 60%, and counts as the overall share. Rashba's pattern makes up 9% of the spins' squared length, with the same weights.", "Spins at the conduction edge: the band's two branches lie within 1 meV of each other. Near the zone-boundary point k = (0, 0.5, 0.5) they have no splitting that is linear in k, or one with a coefficient under 0.05 eV Å. The fit gives about 0.005, which is too small to be resolved here.", "The remaining notes are on the crystal's structure and ground state.", "The crystal lies 9 meV per atom above another structure of this formula, one built by analogy with a form of PuZn₃As₃, in space group R-3.", "In r²SCAN, a gap as narrow as this crystal's is often half the real one, or less."]}, "run_times": {"this_property": ["r²SCAN+SOC single point with band energies (14 atoms, 60 k-points, with a search for the band edges over many further k-points): 52 s on 16 vCPUs (AMD EPYC)."]}}